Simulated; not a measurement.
{"formula": "ZnTa2O6", "space_group": "P4_2/mnm", "property": "point defect", "of": {"defect": "F on O's site", "site": ["O", "8j", 0.2957, 0.2957, 0.323]}, "method": {"name": "r²SCAN supercell at one k-point, searched from several starting structures in PBEsol, corrected for its size, and set against HSE06's band edges", "program": "VASP 6.6.1, with our DFT code for the band edges and the permittivity, and pydefect 0.10.1 for the correction", "known_error": "Twenty donors' levels were 0.15 eV from measured ones on average, but the seven deeper than 0.1 eV were 0.4 off and the worst 1.4; formation energies were 0.5 eV off for Schottky and Frenkel pairs, nearly all in halides, and a like calculation of neutral oxygen vacancies was 0.8 eV off."}, "notes": ["Only the nearest neighbours are listed, so longer bonds may be left out. In such a compound of Ta, HSE06's gap may be too wide as well as too narrow, and the levels' depths err with it. The edges' error also passes into the formation energies of charged states, and of those with a shallow or localised carrier.", "The remaining notes are on the crystal's structure and ground state.", "In a wide-gap oxide of Ti, V, Nb, Ta, Mo or W, the gap in r²SCAN is typically 0 to 15% below the measured edge of absorption, by our tests."], "caution": "Some of these results are doubtful; see the notes after them.", "values": {"host_band_gap_eV": 4.47, "stable_charges": [1], "further_charges_may_be_stable": true, "transition_levels": [], "formation_energy_with_fermi_level_at_valence_band_top_eV": {"+1": -2.98}, "formation_energy_with_fermi_level_in_mid_gap_eV": -0.74, "growth_for_these_energies": {"favours_the_defect": "most", "chemical_potentials_from_elements_at_0_K_eV": {"F": -4.04, "O": -3.45}, "in_equilibrium_with": ["elemental Zn", "solid TaO₂F from our own calculations"]}}, "structure": {"cell": {"a": 4.739, "c": 9.188}, "sites": [["Zn", "2a", 0, 0, 0], ["Ta", "4e", 0, 0, 0.332], ["O", "4f", 0.3109, 0.3109, 0], ["O", "8j", 0.2957, 0.2957, 0.323]], "relaxed_in": "r²SCAN", "starting_structure": "a calculated one from the Materials Cloud three-dimensional crystals database, as copied in the data set Massive Atomic Diversity"}, "ground_state": {"method": "r²SCAN", "program": "our DFT code", "energy_above_hull_meV_per_atom": 7, "magnetic_order": "none"}, "notes_on_the_results": {"notes": ["Charges from +1 to −1 were calculated, in a supercell of 72 atoms whose images lie 9.5 Å apart. There, at one mean-value k-point, away from Γ, VASP relaxed ten defect structures with PBEsol, and then, with r²SCAN, the best at each charge that the defect held. A relaxation stops, often at its first step in the second functional, once it is predicted to gain under 4 meV more in the first or 8 meV in the second, and that gain is counted. One that runs out of steps may have up to 50 meV left. The size correction (after Kumagai and Oba) uses a static permittivity of 38 to 40 by axis. Of two sites it is on the one that is lowest at a charge of +1, by 0.08 eV in PBEsol. Its other charges were started only there, and on another site its levels may differ.", "Aligned by the mean electrostatic potential, HSE06's valence-band top lies 0.72 eV below r²SCAN's, and its conduction-band bottom 0.33 eV above r²SCAN's, whose gap is 3.42 eV with the supercell's settings. These values leave out spin–orbit coupling, which narrows the ground state's gap by 0.02 eV. Unless it is said below, a deep level stays put while those edges move, so its depth changes by that edge's shift.", "It isn't known whether the defect can turn negative.", "At a charge of +1, it has 2 Ta at 2.15 Å and 1 Zn at 2.23 Å, where O had 2 Ta at 1.98 Å and 1 Zn at 2.13 Å. At a charge of 0 the defect has the localised electron. It is shared by two Ta, which close from 3.09 to 2.88 Å and hold 38% and 34% of its orbital.", "The following capture's numbers are only for information, and aren't settled, since the energy of one of its two charges isn't. At a charge of 0 the defect can capture a hole from the valence-band top, which frees 4.01 eV. The atoms then move, by 3.0 amu^½ Å in mass-weighted distance, and give 1.11 eV to phonons, so the emission peaks at 2.90 eV. Of that relaxation, 0.36 eV is the correction for the cell's size, mostly for the ions' polarisation beyond it. The motion and its forces are only those within the cell. By the forces that set off that motion, the phonons' mean energy is 66 meV, and so the Huang–Rhys factor is 17. That makes the band 0.64 eV wide at half its height in the cold, and 0.69 eV at 300 K. The two states' parabolas cross 1.9 eV up, which is the classical barrier to capture without light. Any error in HSE06's gap passes into these energies.", "At a charge of −1, r²SCAN's own state would be stable. It is left out, since this method can't put a further electron's energy on the same footing as the trapped first one's, so the defect may well turn negative.", "These further numbers aren't settled. A state at a charge of −1 isn't counted, since this method can't put a further, loosely held electron on the same footing as the trapped first one. If it is counted, then by r²SCAN's own states, at +1 and −1, without the trapped one, (+1/−1) lies 0.40 eV below the conduction-band bottom.", "An electron traps itself beside it by 0.46 eV, and in the perfect crystal by 0.41 eV, so the defect hardly binds it, and the energy and levels at a charge of 0 aren't counted.", "These numbers aren't settled, and are only for information. With the Fermi level at the valence-band top, the formation energy came out at 1.04 eV at a charge of 0. A localised carrier's energy is from an orbital of the distorted cell without it, and moves with its band edge from r²SCAN to HSE06. Counted from the valence-band top, the runs put the level (+1/0) at 4.01 eV.", "F₂ and O₂ are taken as no richer than at 1000 K and 1 bar, and all else is at 0 K. With the Fermi level less than 2.98 eV above the valence-band top its energy is below zero, so it would form until it had pushed the Fermi level back.", "The remaining notes are on the crystal's structure and ground state.", "The crystal lies 7 meV per atom above another structure of this formula, a measured one (COD 2002311) in space group Pbcn."]}, "run_times": {"this_property": ["Our DFT code, r²SCAN single point (18 atoms, 75 k-points): 10 s on 4 vCPUs (AMD EPYC).", "Our DFT code, HSE06 single point with band energies (18 atoms, 32 k-points, bands at 1 k-point): 25 s on 16 vCPUs (AMD EPYC).", "Our DFT code, r²SCAN single point with band energies (18 atoms, 108 k-points, bands at 4 k-points): 9 s on 4 vCPUs (AMD EPYC).", "Our DFT code, r²SCAN DFPT Γ-point phonons, permittivity and Born charges with their ground state (18 atoms, 75 k-points, further k-points of its own for the field's response): 22 s on 16 vCPUs (AMD EPYC).", "pydefect, finite-size charge corrections, 12 runs: 2 to 5 s each on 4 vCPUs (AMD EPYC), summing to 37 s.", "Its runs, timed or not, include those on the perfect crystal, and any on an element, but not those behind its hull of competing phases."]}}